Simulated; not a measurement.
{"material": "Al0.67Sc0.33N with Zn on 8.33% of the cation sites and Hf on 8.33% of the cation sites, stress-free", "series": ["Wurtzites with 4 Zn on cation sites and 4 Hf on cation sites, in a cell of 48 formula units, stress-free: the host changes", "Al0.67Sc0.33N with 4 X on cation sites and 4 Hf on cation sites, in a cell of 48 formula units, stress-free: the element X changes", "Al0.67Sc0.33N with 4 Zn on cation sites and 4 X on cation sites, in a cell of 48 formula units, stress-free: the element X changes", "Al0.67Sc0.33N with n Zn on cation sites and n Hf on cation sites, in a cell of 48 formula units, stress-free: the number n changes"], "method": "Plane-wave PAW DFT in our DFT code, with static nuclei, in a neutral periodic cell of 48 formula units, Al24Sc16Hf4Zn4N48. Structures were searched with the learned potential PET-MAD, which also proposed the steps, and relaxed on r²SCAN+rVV10's forces at the k-point (¼, ¼, ¼). Values in r²SCAN, PBEsol and LDA are each relaxed again in that functional, on its own lattice, and HSE06's are single points on the r²SCAN+rVV10 structures. Energies, gaps and charges are taken on four k-points that include Γ, after a search for lower electronic states, which also tries spin in the main method, and in the others if the gap is narrow. A gap is between the last filled and the first empty level there, a defect's included. The smooth cutoff is centred at 570 eV, or 510 eV in HSE06. The cell's size and c/a are free, and it keeps its hexagonal shape. The cations are in one fixed quasi-random arrangement. Coordinations are Hoppe's effective ones, with their weighted bond lengths. The dopants' and vacancies' sites aren't searched again in the reversed state, so it can differ in energy. Uniform reversal is a climbing elastic band on which the columns of atoms along c are held in step. The atoms are otherwise free. A barrier is its top over the starting state. That top wasn't tested for a second unstable direction, so a lower way may lie beside it. The polarisation is half the charge that a reversal moves along c, by Berry phases. Those phases, and the images' and the reversed state's energies, are at (¼, ¼, ¼). The steepest slope is the field along c at which the band's own path would run downhill throughout. Nothing is relaxed in a field, so it only estimates the intrinsic coercive field. Real films switch by nuclei and moving walls, at lower fields. The free path holds no atoms, and its barrier depends on the cell's size. It was searched with PET-MAD, on which its way between the saddles rests. The other methods have only the saddle that is highest in the main one.", "known_errors": ["The checks against measurements give mean differences, for r²SCAN+rVV10 unless another method is named. Our marks were set beforehand. A value's is in brackets, and changes between compositions or stresses have to be within 50% of their size, with 80% going the right way.", "The polarisation, against the remanent one of AlScN, AlBN, AlYN, AlGdN, GaScN and ZnMgO films: 7% off on 15 values (mark 10%); the changes are 37% off; 6 of 6 go the right way. This met our marks.", "The steepest slope of a uniform reversal's energy against its polarisation, in stress-free cells, against alloy films' coercive fields: 4.0 times as large on 9 values (mark 50%). This missed our marks. In clamped AlScN it's 6 times. Films switch by nuclei and moving walls.", "That slope's relative changes, against those of coercive fields: the changes are 39% off; 12 of 14 go the right way. This met our marks.", "Barriers have no measured values. Other dopants weren't checked, nor the effects of vacancies.", "VASP's r²SCAN+rVV10 differs by 1% on 6 barriers (of 228 meV per formula unit on average).", "In undoped crystals, on 24 barriers (of 409 meV per formula unit on average), the differences from the RPA are 3% for r²SCAN+rVV10, 4% for r²SCAN, 8% for PBEsol, 4% for LDA and 2% for HSE06.", "The free path is searched twice, the second time harder, and the lower sound one is kept. ", "Our DFT code warns that the Berry phases' mesh is coarse, but 2×2×4 k-points changed 7 polarisations by 0.2% at most.", "Another quasi-random arrangement of the dopants changed 12 uniform barriers by 4% on average, and 19 meV per formula unit at most."], "starting_state": {"r²SCAN+rVV10": {"a_A": 3.334, "c_A": 4.965, "c_over_a": 1.489, "mean_u": 0.4041, "least_and_most_buckling_of_a_column_A": [0.31, 0.62], "volume_per_cation_site_A3": 23.9, "by_element": {"Al": {"coordination": 3.9, "bond_A": 1.906, "bader_charge_e": 2.49}, "Sc": {"coordination": 4.0, "bond_A": 2.085, "bader_charge_e": 1.88}, "Hf": {"coordination": 4.0, "bond_A": 2.055, "bader_charge_e": 2.33}, "Zn": {"coordination": 3.9, "bond_A": 2.056, "bader_charge_e": 1.08}, "N": {"coordination": 3.8, "bond_A": 1.972, "bader_charge_e": -2.16}}}, "gap_eV": {"r²SCAN+rVV10": 2.52, "HSE06": 3.35}}, "uniform_reversal": {"by the layered hexagonal structure": {"motion": "Each buckled layer flattens, and buckles the other way.", "barrier_meV_per_formula_unit": {"r²SCAN+rVV10": 46.4, "r²SCAN": 56.3, "PBEsol": 20.8, "LDA": 14.4, "HSE06": 45.5}, "polarisation_uC_per_cm2": {"r²SCAN+rVV10": 95.7, "r²SCAN": 98.3, "PBEsol": 88.5, "LDA": 80.7}, "steepest_slope_as_a_field_there_and_back_MV_per_cm": {"r²SCAN+rVV10": [7.2, 6.3], "r²SCAN": [8.2, 7.3], "PBEsol": [4.1, 3.0], "LDA": [3.3, 1.9]}, "reversed_state's_energy_meV_per_formula_unit": {"r²SCAN+rVV10": 6.6, "r²SCAN": 7.1, "PBEsol": 5.7, "LDA": 4.3}, "r²SCAN+rVV10": {"anions'_mean_travel_against_the_cations_A": 0.931, "effective_charge_of_an_anion_over_that_travel_e": -3.07, "images": {"charge_switched_uC_per_cm2": [0.0, 6.6, 15.2, 26.3, 41.5, 62.5, 90.9, 115.6, 141.7, 160.7, 174.2, 183.9, 191.4], "energy_meV_per_formula_unit": [0.0, 3.2, 11.6, 23.3, 35.3, 43.2, 45.1, 45.6, 41.0, 30.0, 18.0, 9.6, 6.6], "largest_force_left_eV_per_A": 0.04}}, "top": {"r²SCAN+rVV10": {"a_A": 3.469, "c_A": 4.401, "c_over_a": 1.269, "mean_u": 0.5165, "least_and_most_buckling_of_a_column_A": [-0.1, -0.04], "volume_per_cation_site_A3": 22.93, "by_element": {"Al": {"coordination": 4.2, "bond_A": 1.965, "bader_charge_e": 2.5}, "Sc": {"coordination": 4.8, "bond_A": 2.12, "bader_charge_e": 1.88}, "Hf": {"coordination": 4.8, "bond_A": 2.095, "bader_charge_e": 2.35}, "Zn": {"coordination": 4.4, "bond_A": 2.107, "bader_charge_e": 1.1}, "N": {"coordination": 4.4, "bond_A": 2.031, "bader_charge_e": -2.17}}}, "gap_eV": {"r²SCAN+rVV10": 1.4, "HSE06": 2.26}}}}, "lowest_free_path_found": {"search": "PET-MAD relaxed 10 paths, towards 1 reversed state. The one that was kept, by its r²SCAN+rVV10 top, began as the route by the layered hexagonal structure, taken as a moving front. It has 4 high summits in PET-MAD, of which r²SCAN+rVV10 refined 1.", "barrier_meV_per_formula_unit": {"r²SCAN+rVV10": 38.4, "r²SCAN": 45.8, "PBEsol": 16.1, "LDA": 9.5, "HSE06": 37.2}, "r²SCAN+rVV10": {"barrier_eV_per_cell": 1.84, "barrier_over_the_lowest_uniform_one": 0.83, "columns_at_the_top": {"under a fifth of the way": 0, "on their way": 24, "over four fifths of the way": 0}}, "top": {"r²SCAN+rVV10": {"a_A": 3.454, "c_A": 4.466, "c_over_a": 1.293, "mean_u": 0.4995, "least_and_most_buckling_of_a_column_A": [-0.29, 0.28], "volume_per_cation_site_A3": 23.07, "by_element": {"Al": {"coordination": 4.1, "bond_A": 1.946, "bader_charge_e": 2.5}, "Sc": {"coordination": 4.7, "bond_A": 2.124, "bader_charge_e": 1.89}, "Hf": {"coordination": 4.7, "bond_A": 2.096, "bader_charge_e": 2.35}, "Zn": {"coordination": 4.3, "bond_A": 2.102, "bader_charge_e": 1.1}, "N": {"coordination": 4.2, "bond_A": 2.019, "bader_charge_e": -2.17}}}, "gap_eV": {"r²SCAN+rVV10": 1.53, "HSE06": 2.4}}}, "changes": {"from": "AlN with Sc on 33.3% of the cation sites, stress-free", "the barrier to uniform reversal by the layered hexagonal structure, in meV per formula unit": {"r²SCAN+rVV10": -35.4, "r²SCAN": -34.9, "PBEsol": -31.9, "LDA": -31.6, "HSE06": -34.8, "methods_agree_on_the_sign": "yes"}, "the barrier on the lowest free path found, in meV per formula unit": {"r²SCAN+rVV10": -21.6, "r²SCAN": -12.3, "HSE06": -19.7, "methods_agree_on_the_sign": "yes"}, "the polarisation that reverses by the layered hexagonal structure, in μC/cm²": {"r²SCAN+rVV10": -14.8, "r²SCAN": -13.0, "PBEsol": -19.9, "LDA": -27.9, "methods_agree_on_the_sign": "yes"}}, "r²SCAN+rVV10_structure_at_the_top_by_the_layered_hexagonal_structure": {"cell_A": [[10.407, 0.0, 0.0], [0.0, 12.016, 0.0], [0.0, 0.0, 8.801]], "fractional_positions": {"Al": "0.9983 0.0050 0.9705; 0.1621 0.2440 0.9718; 0.9960 0.1581 0.2110; 0.9946 0.0035 0.4694; 0.9907 0.1582 0.7300; 0.1599 0.9275 0.2236; 0.9924 0.5034 0.4605; 0.9962 0.6769 0.7210; 0.1593 0.9243 0.7166; 0.3341 0.1646 0.2162; 0.5008 0.4115 0.2197; 0.5074 0.2492 0.4654; 0.3407 0.5013 0.9742; 0.5026 0.7501 0.9795; 0.5060 0.9186 0.2268; 0.5021 0.7512 0.4608; 0.5063 0.9182 0.7135; 0.8340 0.2402 0.9796; 0.6694 0.1583 0.2353; 0.8312 0.2414 0.4623; 0.6705 0.1567 0.7060; 0.8348 0.9239 0.2386; 0.6633 0.4947 0.4665; 0.8353 0.9231 0.7014", "Sc": "0.1685 0.4134 0.2191; 0.9947 0.5071 0.9885; 0.1627 0.7598 0.9737; 0.1539 0.7566 0.4696; 0.3333 0.9944 0.9764; 0.5088 0.2479 0.9849; 0.3374 0.9967 0.4707; 0.3392 0.1639 0.7299; 0.5069 0.4105 0.7290; 0.3348 0.6720 0.2216; 0.3418 0.4999 0.4706; 0.3346 0.6780 0.7226; 0.6716 0.9991 0.9760; 0.8265 0.4063 0.2225; 0.8367 0.7644 0.9821; 0.6691 0.6653 0.2240", "Hf": "0.1589 0.2410 0.4710; 0.1614 0.4183 0.7297; 0.8336 0.4062 0.7249; 0.6724 0.6736 0.7181", "Zn": "0.9975 0.6784 0.2184; 0.6684 0.9965 0.4680; 0.6644 0.5007 0.9774; 0.8375 0.7524 0.4624", "N": "0.9996 0.0045 0.2317; 0.1618 0.2350 0.2286; 0.9866 0.1611 0.4851; 0.1534 0.4143 0.4803; 0.9980 0.0025 0.7304; 0.1504 0.2441 0.7323; 0.9999 0.1677 0.9779; 0.1751 0.4102 0.9770; 0.9975 0.5040 0.2310; 0.1668 0.7681 0.2285; 0.9955 0.6546 0.5007; 0.1537 0.9324 0.4802; 0.9954 0.5068 0.7313; 0.1580 0.7647 0.7264; 0.9999 0.6715 0.9579; 0.1535 0.9306 0.9822; 0.3346 0.0036 0.2289; 0.4981 0.2459 0.2349; 0.3420 0.1755 0.4791; 0.5089 0.4071 0.4802; 0.3353 0.9908 0.7277; 0.5172 0.2387 0.7300; 0.3232 0.1719 0.9827; 0.4942 0.4196 0.9848; 0.3429 0.4931 0.2292; 0.5022 0.7611 0.2292; 0.3407 0.6737 0.4780; 0.5030 0.9057 0.4779; 0.3325 0.5001 0.7326; 0.5061 0.7626 0.7329; 0.3422 0.6622 0.9776; 0.5005 0.9051 0.9850; 0.6654 0.9994 0.2289; 0.8371 0.2321 0.2328; 0.6676 0.1747 0.4710; 0.8380 0.4079 0.4793; 0.6680 0.9991 0.7284; 0.8308 0.2323 0.7306; 0.6794 0.1691 0.9928; 0.8337 0.4004 0.9775; 0.6561 0.4880 0.2462; 0.8317 0.7647 0.2247; 0.6519 0.6576 0.4793; 0.8436 0.9233 0.4758; 0.6739 0.4994 0.7136; 0.8379 0.7644 0.7298; 0.6601 0.6691 0.9770; 0.8469 0.9316 0.9864"}}, "run_times": ["one route's r²SCAN+rVV10 relaxations and elastic bands in our DFT code, with starts and steps from PET-MAD (96 atoms): 737 s on 8 vCPUs (AMD EPYC 9755).", "a search for paths with PET-MAD, and its r²SCAN+rVV10 saddles in our DFT code, 2 runs (96 atoms): 2,987 to 4,244 s each on 16 vCPUs (AMD EPYC 9755, Intel Xeon 6975P-C).", "r²SCAN+rVV10 single points in our DFT code, with a search for lower electronic states and Bader charges (96 atoms): 920 s on 8 vCPUs (AMD EPYC 9755).", "the phases, bands and saddle relaxed again in r²SCAN, in our DFT code, with steps from PET-MAD (96 atoms): 946 s on 8 vCPUs (AMD EPYC 9755).", "r²SCAN single points in our DFT code, with a search for lower electronic states (96 atoms): 496 s on 8 vCPUs (AMD EPYC 9755).", "the phases, bands and saddle relaxed again in PBEsol, in our DFT code, with steps from PET-MAD (96 atoms): 755 s on 8 vCPUs (AMD EPYC 9755).", "PBEsol single points in our DFT code, with a search for lower electronic states (96 atoms): 249 s on 8 vCPUs (AMD EPYC 9755).", "the phases, bands and saddle relaxed again in LDA, in our DFT code, with steps from PET-MAD (96 atoms): 993 s on 8 vCPUs (AMD EPYC 9755).", "LDA single points in our DFT code, with a search for lower electronic states (96 atoms): 221 s on 8 vCPUs (AMD EPYC 9755).", "HSE06 single points in our DFT code, with a search for lower electronic states (96 atoms): 81 s on one H100.", "r²SCAN+rVV10 single points in our DFT code, with a search for lower electronic states and Berry phases (96 atoms): 692 s on 8 vCPUs (AMD EPYC 9755).", "r²SCAN single points in our DFT code, with a search for lower electronic states and Berry phases (96 atoms): 519 s on 8 vCPUs (AMD EPYC 9755).", "PBEsol single points in our DFT code, with a search for lower electronic states and Berry phases (96 atoms): 178 s on 8 vCPUs (AMD EPYC 9755).", "LDA single points in our DFT code, with a search for lower electronic states and Berry phases (96 atoms): 131 s on 8 vCPUs (AMD EPYC 9755)."]}